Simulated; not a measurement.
{"series": "Core levels of the products of the adsorption of ethyl compounds, EtX, on hydroxylated wurtzite ZnO(0001), with 5.6 bridging OH per nm²", "what_changes": "the head group X", "about": "These values are gathered from the members' own records, and the series may have further members that aren't given here. A pair of members is compared in the methods that have both. The methods disagree on it if two put it in opposite orders, each by more than any stated margin, and it's otherwise too close to tell if one is within that margin. Signs are counted likewise. A percentage is null where the mean size is within the margin. Agreement between methods doesn't show that they're right.", "quantities": [{"quantity": "shift of the named atom's line from the free molecule's, in eV", "methods_and_checks": ["Plane-wave PAW DFT in VASP 6.6.1, as the difference of total energies with and without a core hole, corrected on a surface for the hole's periodic images. Each functional takes the same structure, which r²SCAN+rVV10 in our DFT code relaxed, mostly from a learned potential's proposal. Each element's binding energies are tied to one measured line, so the functionals' agreement on their size shows little, and it's their changes between members that test them. The runs have a frozen core, and on our test molecules r²SCAN's 2p shifts of Al, Si, P and S were on average 6 to 7% larger than all-electron PySCF's, by up to 0.6 eV, and some metals' were off by as large a share or more. A small shift whose initial- and final-state parts nearly cancel can be off by a larger one. A member with unlike atoms of an element gives the sort that its note names. Unless the quantity names an element, that atom can be of another element from one member to the next, as the one that binds comes first. Outside metals each face has its own zero, its vacuum level, so a change of binding energy between faces includes that of their potentials, and spectra wouldn't show it as it stands. Members can differ in their site and coverage, and their own records have the known errors."], "members": [{"member": "EtOH", "note": "1s of O in C2H5O, bonded to C, and to Zn of the surface; counted from free EtOH's O bonded to H and C; its own record has a doubt", "r²SCAN": -4.79, "HSE06": -4.87, "PBEsol": -4.67}, {"member": "EtSH", "note": "2p3/2 of S in C2H5S, bonded to C, and to Zn of the surface; counted from free EtSH's S bonded to H and C; its own record has a doubt; its sort is unchecked against measurements", "r²SCAN": -4.15, "HSE06": -4.18, "PBEsol": -4.07}], "agreement": {"margin": 0.1, "all methods": {"on_each_member's_sign": {"agree": 2, "disagree": 0}, "on_each_pair's_order": {"agree": 1, "disagree": 0}}, "HSE06 against r²SCAN": {"on_each_member's_sign": {"agree": 2, "disagree": 0}, "on_each_pair's_order": {"agree": 1, "disagree": 0}, "mean_difference": -0.055, "mean_absolute_difference_as_percent_of_the_mean_size": 1.2, "mean_absolute_difference_in_changes_between_members_as_percent_of_their_mean_size": 7.8}, "PBEsol against r²SCAN": {"on_each_member's_sign": {"agree": 2, "disagree": 0}, "on_each_pair's_order": {"agree": 1, "disagree": 0}, "mean_difference": 0.1, "mean_absolute_difference_as_percent_of_the_mean_size": 2.2, "mean_absolute_difference_in_changes_between_members_as_percent_of_their_mean_size": 6.3}}}, {"quantity": "C 1s binding energy from the clean face's vacuum level, in eV", "methods_and_checks": ["Plane-wave PAW DFT in VASP 6.6.1, as the difference of total energies with and without a core hole, corrected on a surface for the hole's periodic images. Each functional takes the same structure, which r²SCAN+rVV10 in our DFT code relaxed, mostly from a learned potential's proposal. Each element's binding energies are tied to one measured line, so the functionals' agreement on their size shows little, and it's their changes between members that test them. The runs have a frozen core, and on our test molecules r²SCAN's 2p shifts of Al, Si, P and S were on average 6 to 7% larger than all-electron PySCF's, by up to 0.6 eV, and some metals' were off by as large a share or more. A small shift whose initial- and final-state parts nearly cancel can be off by a larger one. A member with unlike atoms of an element gives the sort that its note names. Unless the quantity names an element, that atom can be of another element from one member to the next, as the one that binds comes first. Outside metals each face has its own zero, its vacuum level, so a change of binding energy between faces includes that of their potentials, and spectra wouldn't show it as it stands. Members can differ in their site and coverage, and their own records have the known errors."], "members": [{"member": "EtOH", "note": "1s of C in C2H5O, bonded to 2 H, O and C; its own record has a doubt", "r²SCAN": 289.47, "HSE06": 289.49, "PBEsol": 289.44}, {"member": "EtSH", "note": "1s of C in C2H5S, bonded to 2 H, C and S; its own record has a doubt; its sort is unchecked against measurements", "r²SCAN": 288.88, "HSE06": 288.9, "PBEsol": 288.87}], "agreement": {"margin": 0.1, "all methods": {"on_each_member's_sign": {"agree": 2, "disagree": 0}, "on_each_pair's_order": {"agree": 1, "disagree": 0}}, "HSE06 against r²SCAN": {"on_each_member's_sign": {"agree": 2, "disagree": 0}, "on_each_pair's_order": {"agree": 1, "disagree": 0}, "mean_difference": 0.02, "mean_absolute_difference_as_percent_of_the_mean_size": 0.0, "mean_absolute_difference_in_changes_between_members_as_percent_of_their_mean_size": 0.0}, "PBEsol against r²SCAN": {"on_each_member's_sign": {"agree": 2, "disagree": 0}, "on_each_pair's_order": {"agree": 1, "disagree": 0}, "mean_difference": -0.02, "mean_absolute_difference_as_percent_of_the_mean_size": 0.0, "mean_absolute_difference_in_changes_between_members_as_percent_of_their_mean_size": 3.4}}}, {"quantity": "shift from the substrate's own line, of a surface atom that the species has changed, in eV", "methods_and_checks": ["Plane-wave PAW DFT in VASP 6.6.1, as the difference of total energies with and without a core hole, corrected on a surface for the hole's periodic images. Each functional takes the same structure, which r²SCAN+rVV10 in our DFT code relaxed, mostly from a learned potential's proposal. Each element's binding energies are tied to one measured line, so the functionals' agreement on their size shows little, and it's their changes between members that test them. The runs have a frozen core, and on our test molecules r²SCAN's 2p shifts of Al, Si, P and S were on average 6 to 7% larger than all-electron PySCF's, by up to 0.6 eV, and some metals' were off by as large a share or more. A small shift whose initial- and final-state parts nearly cancel can be off by a larger one. A member with unlike atoms of an element gives the sort that its note names. Unless the quantity names an element, that atom can be of another element from one member to the next, as the one that binds comes first. Outside metals each face has its own zero, its vacuum level, so a change of binding energy between faces includes that of their potentials, and spectra wouldn't show it as it stands. Members can differ in their site and coverage, and their own records have the known errors."], "members": [{"member": "EtOH", "note": "2p3/2 of surface Zn bonded to 3 O, and to O of the species; its own record has a doubt. Its polar slab has a field that, by a PBEsol test of one ending, lowers the top's lines against the substrate's own by roughly 0.2 eV, which can be most of a shift.", "r²SCAN": 0.1, "HSE06": 0.15, "PBEsol": 0.05}, {"member": "EtSH", "note": "2p3/2 of surface Zn bonded to 3 O, and to S of the species; its own record has a doubt; its sort is unchecked against measurements. Its polar slab has a field that, by a PBEsol test of one ending, lowers the top's lines against the substrate's own by roughly 0.2 eV, which can be most of a shift.", "r²SCAN": 0.41, "HSE06": 0.46, "PBEsol": 0.35}], "agreement": {"margin": 0.1, "all methods": {"on_each_member's_sign": {"agree": 1, "disagree": 0, "too_close_to_tell": 1}, "on_each_pair's_order": {"agree": 1, "disagree": 0}}, "HSE06 against r²SCAN": {"on_each_member's_sign": {"agree": 1, "disagree": 0, "too_close_to_tell": 1}, "on_each_pair's_order": {"agree": 1, "disagree": 0}, "mean_difference": 0.05, "mean_absolute_difference_as_percent_of_the_mean_size": 19.6, "mean_absolute_difference_in_changes_between_members_as_percent_of_their_mean_size": 0.0}, "PBEsol against r²SCAN": {"on_each_member's_sign": {"agree": 1, "disagree": 0, "too_close_to_tell": 1}, "on_each_pair's_order": {"agree": 1, "disagree": 0}, "mean_difference": -0.055, "mean_absolute_difference_as_percent_of_the_mean_size": 21.6, "mean_absolute_difference_in_changes_between_members_as_percent_of_their_mean_size": 3.2}}}]}